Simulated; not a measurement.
{"formula": "Ca2PaRh2", "space_group": "C2/c", "property": "optical response and colour of a metal", "method": {"name": "r²SCAN", "program": "dft", "known_error": "In our tests on 21 metals, its reflectance near 633 nm missed the measured one by 4 percentage points in the median, but by 19 to 28 in copper, TiN and AuAl₂, and in an earlier test by 38 in VN."}, "notes": ["The spectrum is that of independent particles, without local fields or spin–orbit coupling. The free electrons' damping isn't calculated, but taken as 0.1 eV. The transitions between bands are smeared by 0.1 eV, and their lifetimes, which would smooth peaks and dips, are left out.", "A reflectance is a flat surface's at normal incidence, and the colour is that of its mirror reflection in daylight. They and ε are means over polarisations. The film is free-standing and has that mean ε, and the sunlight is AM1.5G. The sphere is far smaller than the wavelength, and a value for a range is a mean over photon energy. The dip is the lowest clear local minimum from 390 to 750 nm, and its place is only rough.", "Correlation, which makes the electrons of a narrow f band heavier, is left out, so the real plasma energies are probably lower. r²SCAN misplaces the f levels of Pa, so the transitions from or to them are unreliable.", "The lowest plasmon is taken as the first energy at which ε₁ rises through zero with an ε₂ under 2, or under 5 if that zero is sharp. The strongest peak of energy loss can lie far higher. Over 8 eV ε₁ often grazes zero, so the plasmon can be many eV wide, and another zero could have counted. Its energy hasn't been tested against measurement.", "The remaining notes are on the crystal's structure and ground state.", "Few compounds of Pa have been made, so a missing competing phase is likelier than usual.", "DFT can miss strong correlation in the 5f bands of protactinium, so the real states at the Fermi level may be quite different."], "values": {"unscreened_plasma_energy_of_free_electrons_eV": 2.31, "least_unscreened_plasma_energy_over_polarisations_eV": 1.76, "polarisation_of_plasmon_and_onset": "in the direction in which the crystal conducts best", "lowest_plasmon_eV": 12.76, "interband_onset_eV": null, "reflectance_percent": {"450 nm": 46, "550 nm": 43, "633 nm": 50, "650 nm": 51}, "permittivity_at_633_nm": {"ε1": 0.93, "ε2": 16}, "dip_in_reflectance": {"wavelength_nm": 530, "reflectance_percent": 42}, "interband_ε2": {"0.5 eV": 38, "0.75 eV": 26, "1 eV": 26, "1.25 eV": 25, "1.5 eV": 21, "2 eV": 15, "3 eV": 14, "5 eV": 7.1}, "colour_CIELAB": {"L*": 73, "a*": 6, "b*": -1, "C*": 6}, "sunlight_absorbed_by_an_opaque_piece_percent": 49, "daylight_through_a_10_nm_film_percent": 33, "width_of_hyperbolic_range_eV": 0.0, "absorption_of_a_small_sphere_in_water_um2_per_um3": {"400 to 700 nm": 16, "700 to 1350 nm": 5.6}, "mean_interband_ε2_from_800_to_2500_nm": 26}, "structure": {"cell": {"a": 10.899, "b": 6.501, "c": 7.146, "beta": 97.35}, "sites": [["Ca", "8f", 0.1524, 0.1072, 0.1461], ["Pa", "4e", 0, 0.5711, 0.25], ["Rh", "8f", 0.1433, 0.3509, 0.5186]], "relaxed_in": "r²SCAN", "starting_structure": "a calculated one from the Alexandria database"}, "ground_state": {"method": "r²SCAN", "program": "dft", "energy_above_hull_meV_per_atom": 0, "magnetic_order": "none"}, "notes_on_the_results": {"notes": ["The free electrons' plasma energy is 2.31 eV (3.1 at 22° from a, 1.8 at 30° from c and 1.8 along b). The plasmon is given for light polarised in the direction in which the crystal conducts best. That polarisation's ε₁ first rises through zero at 0.80 eV, but with an ε₂ of 33 that is too damped to count as a plasmon. The lowest zero that is sharp, or has little loss, is the plasmon at 12.76 eV.", "For light polarised in the direction in which the crystal conducts best, the ε₂ of the transitions between bands is already over 1 at 0.3 eV, the lowest energy that is looked at, so no onset is given. A clear window, in which it stays under 1 just above the plasmon, is looked for only where the plasmon lies under 5 eV.", "At 633 nm, by axis, ε is −4.1 + 14i along b, −1.8 + 19i nearly perpendicular to the bc plane and 8.7 + 14i at 4° from c. Depending on the polarisation, the reflectance runs from 42 to 55%, a contrast of 13 points.", "The absorption of a small sphere of it in water has no strong, clear peak between 0.5 and 5 eV, but rises to 75 μm² per μm³ by 5 eV. The sphere's plasmon needs ε₁ near −3.5 and a small ε₂.", "From 2.66 eV to 3.69 eV, ε₁ is negative for one polarisation and positive for another, and that is the widest of several such stretches. But to count as hyperbolic it has to be larger in size than ε₂ in both, and no such range is 0.05 eV wide. Within that stretch it comes nearest at 3.50 eV, where ε is −1.9 + 13i nearly perpendicular to the bc plane and 3.1 + 20i at 10° from c."]}, "run_times": {"this_property": ["r²SCAN single point with independent-particle optics (10 atoms, 245 k-points, 202 bands, k·p interpolation between the k-points): 2.0 min on 16 vCPUs (Intel Xeon)."]}}